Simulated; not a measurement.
{"formula": "Pb2Cd3(SeO3)4I2", "space_group": "P2/c", "property": "elastic stiffness", "method": {"name": "r²SCAN, from the stresses under strains of about 1% with the atoms relaxed, at 0 K", "program": "dft", "known_error": "In our tests of r²SCAN on semiconductors and insulators without moments, the bulk modulus was typically 6% from the measured one (167 crystals), and the shear modulus 4%, mostly too high (57)."}, "notes": ["The constants are the independent ones, in Voigt's notation, with x along a and y in the plane of a and b.", "The first three moduli are a polycrystal's, as Hill's means of Reuss's and Voigt's bounds, and they give the sound speeds and the Debye temperature. The hydrostatic bulk modulus is a single crystal's, in the limit of zero pressure. The minimum conductivity is Cahill's estimate of what vibrations alone would carry in the same solid fully disordered, at high temperature, and isn't the crystal's.", "An elastically stable crystal can still have unstable vibrations.", "The values leave out spin–orbit coupling.", "The remaining notes are on the crystal's structure and ground state.", "The gap in r²SCAN is typically 20 to 30% too narrow, by our tests.", "With spin–orbit coupling a gap in r²SCAN is usually too narrow, so it needn't be nearer the real one than the gap without."], "caution": "The crystal's structure or ground state is in some doubt; see the notes after the results.", "values": {"bulk_modulus_GPa": 30.5, "shear_modulus_GPa": 15.6, "young_modulus_GPa": 39.9, "poisson_ratio": 0.28, "elastically_stable": true, "elastic_constants_GPa": {"C11": 51.5, "C12": 28.1, "C13": 16.5, "C22": 82.3, "C23": 21.6, "C33": 43.1, "C44": 17.2, "C55": 11.4, "C66": 18.0, "C15": -5.5, "C25": -2.3, "C35": -8.7, "C46": -2.3}, "density_g_per_cm3": 5.61, "hydrostatic_bulk_modulus_GPa": 26.6, "bulk_modulus_bounds_GPa": [26.6, 34.4], "shear_modulus_bounds_GPa": [14.5, 16.7], "universal_anisotropy_index": 1.1, "bulk_over_shear_modulus": 1.96, "young_moduli_along_x_y_z_GPa": [38.9, 61.8, 30.8], "linear_compressibilities_along_x_y_z_per_TPa": [13.7, 2.51, 21.4], "longitudinal_sound_speed_km_per_s": 3.02, "transverse_sound_speed_km_per_s": 1.67, "mean_sound_speed_km_per_s": 1.86, "debye_temperature_K": 206, "minimum_lattice_thermal_conductivity_W_per_m_K": 0.49}, "structure": {"cell": {"a": 11.211, "b": 5.42, "c": 16.746, "beta": 118.21}, "sites": [["Pb", "4g", 0.2942, 0.25, 0.0048], ["Cd", "2e", 0, 0.8143, 0.25], ["Cd", "4g", 0.0065, 0.2877, 0.0919], ["Se", "4g", 0.2026, 0.2394, 0.629], ["Se", "4g", 0.2303, 0.2477, 0.3454], ["I", "4g", 0.491, 0.2413, 0.8954], ["O", "4g", 0.0738, 0.317, 0.6507], ["O", "4g", 0.1483, 0.0265, 0.0676], ["O", "4g", 0.1368, 0.1561, 0.2372], ["O", "4g", 0.1566, 0.0455, 0.3908], ["O", "4g", 0.1561, 0.4486, 0.5408], ["O", "4g", 0.1558, 0.4886, 0.8567]], "relaxed_in": "r²SCAN", "starting_structure": "a calculated one from the Materials Project"}, "ground_state": {"method": "r²SCAN", "program": "dft", "energy_above_hull_meV_per_atom": 0, "magnetic_order": "none"}, "notes_on_the_results": {"notes": ["The remaining notes are on the crystal's structure and ground state.", "The ground state's band edges weren't searched for again with spin–orbit coupling, so its gap with that may be too wide."]}, "run_times": {"this_property": ["r²SCAN relaxation in a fixed cell for the elastic constants, 9 runs (46 atoms, 24 k-points): from 27 s (1 step) to 89 s (7 steps) on 16 vCPUs, summing to 7.0 min."]}}